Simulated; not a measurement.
{"material": "amorphous Ti₀.₈Al₀.₂O₁.₃₈N₀.₃₅ on GaN", "family": "amorphous insulators on GaN and silicon carbide", "design": {"channel": "GaN", "host": "Ti", "guest": "Al", "share": 0.2, "nitrogen": 0.2}, "what": "one periodic stack of amorphous Ti₀.₈Al₀.₂O₁.₃₈N₀.₃₅ and GaN(0001), with two interfaces", "formula": "Al9Ga120Ti36H18N137O69", "method": "Quenched from the melt with the learned potential PET-MAD, and partly relaxed in r²SCAN with the channel's inner planes held. The barriers use this stack's line-up, HSE06 edges for the channel, and dielectric-dependent PBE0 edges for the vibrating glass. The channel is two mirrored halves, whose backs are capped with hydrogen and face each other across a gap.", "check_against_measurements": {"summary": "Barriers for holes were compared with 18 photoemission values from three groups, mostly of simple oxides on GaN. A change of insulator within one group's values was 0.63 eV off, against 1.03 eV for predicting no change, but among the metal oxides alone it was hardly better than predicting no change. Barriers for electrons failed the same check (1.6 eV off, no better than no change), and oxynitrides, the interface's own dipole and the other properties are unchecked.", "properties": {"barrier for holes": {"bar": "missed, with an error in a change of 0.63 eV, where 0.5 was allowed and predicting no change gives 1.03", "least_change_taken_as_resolved": "0.65 eV"}}, "failed": {"barrier for electrons": "an error in a change of 1.63 eV, against a bar of 0.50 and 1.60 for predicting no change"}}, "known_limit": "Against 12 measured cases on GaN and SiC, ten of this method's conduction edges were within about 0.8 eV, as often high as low. MgO's was about 3 eV too low, and that of an oxide of Al and Ti 1.5 eV too high. So a change in the barrier for electrons between insulators was no better than predicting none.", "caveats": ["By our own rule, a cell is partly crystallised if its cations' strongest Bragg peak is over half a perfect crystal's. Glassy ones have 0.15 to 0.4 of it, and some lie between.", "The hybrid's gaps of these glasses can miss those of real films by about 2 eV either way. Silica's is 9.9 eV against a measured 8.9 (Afanas'ev and Stesmans, 2000), and MgO's barriers on GaN are 2.3 eV for holes and 0.1 for electrons, against a measured 1.2 and 2.8 (Supardan and colleagues, 2019)."], "why_null": "On GaN, this method put the conduction edge about 3 eV too low for MgO, and 1.5 eV too high for an oxide of Al and Ti, so it gives no barrier for electrons for insulators like those.", "against_photoemission": "This very pair wasn't compared. In the check's TiO₂ on GaN, the insulator's conduction edge over the channel's valence edge is 0.53 eV above one group's measured value, and the barrier for holes is 0.34 eV above one group's measured value. Nitrogen moves the valence edge, and this design may miss by another amount.", "quench_ps": 13.8, "partly_crystallised": false, "strongest_bragg_peak_of_the_cations": 0.225, "barriers_ev": {"electrons": null, "holes": 0.005}, "r2scan_gap_at_one_k_point_ev": 1.817, "largest_force_left_ev_angstrom": 0.079, "structure_from_learned_potential": {"lattice_angstrom": [[9.567, 5.524, 0.0], [-9.567, 5.524, 0.0], [0.0, 0.0, 45.947]], "sites_fractional": [["Ga", 0.0024, 0.5042, 0.6116], ["Ga", 0.1704, 0.8399, 0.6134], ["Ga", 0.0025, 0.0025, 0.6084], ["Ga", 0.1673, 0.3382, 0.6079], ["Ga", 0.3393, 0.6757, 0.6117], ["Ga", 0.3347, 0.1672, 0.6104], ["Ga", 0.504, 0.5034, 0.6122], ["Ga", 0.6674, 0.8346, 0.6089], ["Ga", 0.5054, 0.0051, 0.6097], ["Ga", 0.6674, 0.3364, 0.6122], ["Ga", 0.8354, 0.6692, 0.6096], ["Ga", 0.8348, 0.1727, 0.6074], ["N", 0.1699, 0.6728, 0.5977], ["N", 0.3353, 0.0016, 0.5974], ["N", 0.1705, 0.1707, 0.5959], ["N", 0.3386, 0.5069, 0.5981], ["N", 0.5027, 0.8379, 0.5958], ["N", 0.5002, 0.3358, 0.5974], ["N", 0.6676, 0.6675, 0.5962], ["N", 0.8346, 0.0027, 0.5965], ["N", 0.6666, 0.1724, 0.5953], ["N", 0.8343, 0.5009, 0.5969], ["N", 0.0041, 0.8351, 0.5964], ["N", 0.0028, 0.3402, 0.5948], ["Ga", 0.1669, 0.6675, 0.555], ["Ga", 0.333, 0.9996, 0.5545], ["Ga", 0.1677, 0.1672, 0.5536], ["Ga", 0.3351, 0.502, 0.5546], ["Ga", 0.4998, 0.8337, 0.5538], ["Ga", 0.5005, 0.3338, 0.5546], ["Ga", 0.6666, 0.6661, 0.5539], ["Ga", 0.8333, 0.0, 0.5537], ["Ga", 0.6659, 0.1677, 0.5536], ["Ga", 0.8335, 0.4993, 0.5545], ["Ga", 0.0012, 0.8329, 0.5541], ["Ga", 0.0005, 0.3352, 0.5532], ["N", 0.0, 0.5, 0.5402], ["N", 0.1667, 0.8333, 0.5402], ["N", 0.0, 0.0, 0.5402], ["N", 0.1667, 0.3333, 0.5402], ["N", 0.3333, 0.6667, 0.5402], ["N", 0.3333, 0.1667, 0.5402], ["N", 0.5, 0.5, 0.5402], ["N", 0.6667, 0.8333, 0.5402], ["N", 0.5, 0.0, 0.5402], ["N", 0.6667, 0.3333, 0.5402], ["N", 0.8333, 0.6667, 0.5402], ["N", 0.8333, 0.1667, 0.5402], ["Ga", 0.0, 0.5, 0.4976], ["Ga", 0.1667, 0.8333, 0.4976], ["Ga", 0.0, 0.0, 0.4976], ["Ga", 0.1667, 0.3333, 0.4976], ["Ga", 0.3333, 0.6667, 0.4976], ["Ga", 0.3333, 0.1667, 0.4976], ["Ga", 0.5, 0.5, 0.4976], ["Ga", 0.6667, 0.8333, 0.4976], ["Ga", 0.5, 0.0, 0.4976], ["Ga", 0.6667, 0.3333, 0.4976], ["Ga", 0.8333, 0.6667, 0.4976], ["Ga", 0.8333, 0.1667, 0.4976], ["N", 0.1667, 0.6667, 0.4837], ["N", 0.3333, 1.0, 0.4837], ["N", 0.1667, 0.1667, 0.4837], ["N", 0.3333, 0.5, 0.4837], ["N", 0.5, 0.8333, 0.4837], ["N", 0.5, 0.3333, 0.4837], ["N", 0.6667, 0.6667, 0.4837], ["N", 0.8333, 1.0, 0.4837], ["N", 0.6667, 0.1667, 0.4837], ["N", 0.8333, 0.5, 0.4837], ["N", 0.0, 0.8333, 0.4837], ["N", 1.0, 0.3333, 0.4837], ["Ga", 0.1667, 0.6667, 0.4411], ["Ga", 0.3333, 1.0, 0.4411], ["Ga", 0.1667, 0.1667, 0.4411], ["Ga", 0.3333, 0.5, 0.4411], ["Ga", 0.5, 0.8333, 0.4411], ["Ga", 0.5, 0.3333, 0.4411], ["Ga", 0.6667, 0.6667, 0.4411], ["Ga", 0.8333, 1.0, 0.4411], ["Ga", 0.6667, 0.1667, 0.4411], ["Ga", 0.8333, 0.5, 0.4411], ["Ga", 0.0, 0.8333, 0.4411], ["Ga", 1.0, 0.3333, 0.4411], ["N", 0.0, 0.5, 0.4271], ["N", 0.1667, 0.8333, 0.4271], ["N", 0.0, 0.0, 0.4271], ["N", 0.1667, 0.3333, 0.4271], ["N", 0.3333, 0.6667, 0.4271], ["N", 0.3333, 0.1667, 0.4271], ["N", 0.5, 0.5, 0.4271], ["N", 0.6667, 0.8333, 0.4271], ["N", 0.5, 0.0, 0.4271], ["N", 0.6667, 0.3333, 0.4271], ["N", 0.8333, 0.6667, 0.4271], ["N", 0.8333, 0.1667, 0.4271], ["Ga", 0.0, 0.5, 0.3845], ["Ga", 0.1667, 0.8333, 0.3845], ["Ga", 0.0, 0.0, 0.3845], ["Ga", 0.1667, 0.3333, 0.3845], ["Ga", 0.3333, 0.6667, 0.3845], ["Ga", 0.3333, 0.1667, 0.3845], ["Ga", 0.5, 0.5, 0.3845], ["Ga", 0.6667, 0.8333, 0.3845], ["Ga", 0.5, 0.0, 0.3845], ["Ga", 0.6667, 0.3333, 0.3845], ["Ga", 0.8333, 0.6667, 0.3845], ["Ga", 0.8333, 0.1667, 0.3845], ["N", 0.1667, 0.6667, 0.3706], ["N", 0.3333, 1.0, 0.3706], ["N", 0.1667, 0.1667, 0.3706], ["N", 0.3333, 0.5, 0.3706], ["N", 0.5, 0.8333, 0.3706], ["N", 0.5, 0.3333, 0.3706], ["N", 0.6667, 0.6667, 0.3706], ["N", 0.8333, 1.0, 0.3706], ["N", 0.6667, 0.1667, 0.3706], ["N", 0.8333, 0.5, 0.3706], ["N", 0.0, 0.8333, 0.3706], ["N", 1.0, 0.3333, 0.3706], ["H", 0.3333, 1.0, 0.3484], ["H", 0.1667, 0.1667, 0.3484], ["H", 0.3333, 0.5, 0.3484], ["H", 0.5, 0.8333, 0.3484], ["H", 0.6667, 0.6667, 0.3484], ["H", 0.6667, 0.1667, 0.3484], ["H", 0.8333, 0.5, 0.3484], ["H", 0.0, 0.8333, 0.3484], ["H", 1.0, 0.3333, 0.3484], ["Ga", 0.0026, 0.5002, 0.9986], ["Ga", 0.1619, 0.8329, 0.999], ["Ga", 0.9956, 0.9966, 0.9996], ["Ga", 0.163, 0.3291, 0.999], ["Ga", 0.3323, 0.6682, 0.0075], ["Ga", 0.3308, 0.1632, 0.9998], ["Ga", 0.4962, 0.4938, 0.0028], ["Ga", 0.6625, 0.8316, 0.0006], ["Ga", 0.4948, 0.0003, 0.0004], ["Ga", 0.6682, 0.3313, 0.9969], ["Ga", 0.8311, 0.6671, 0.0002], ["Ga", 0.8348, 0.1665, 0.9982], ["N", 0.1657, 0.6692, 0.0143], ["N", 0.3271, 0.998, 0.0148], ["N", 0.1644, 0.1643, 0.0138], ["N", 0.3292, 0.4977, 0.0138], ["N", 0.4984, 0.8355, 0.0149], ["N", 0.5005, 0.3284, 0.0137], ["N", 0.6626, 0.663, 0.0145], ["N", 0.8289, 0.9968, 0.0137], ["N", 0.6665, 0.165, 0.0126], ["N", 0.8343, 0.5002, 0.0122], ["N", 0.996, 0.8315, 0.0143], ["N", 0.0017, 0.3353, 0.0137], ["Ga", 0.1643, 0.6672, 0.0572], ["Ga", 0.3321, 0.9999, 0.0566], ["Ga", 0.1665, 0.1659, 0.0563], ["Ga", 0.3322, 0.4978, 0.0575], ["Ga", 0.5017, 0.8355, 0.0576], ["Ga", 0.5006, 0.3313, 0.0564], ["Ga", 0.667, 0.6667, 0.0569], ["Ga", 0.8334, 0.0004, 0.0562], ["Ga", 0.6675, 0.1671, 0.0556], ["Ga", 0.8332, 0.4997, 0.0556], ["Ga", 0.9997, 0.8335, 0.0565], ["Ga", 0.0002, 0.3336, 0.0561], ["N", 0.0, 0.5, 0.0705], ["N", 0.1667, 0.8333, 0.0705], ["N", 0.0, 0.0, 0.0705], ["N", 0.1667, 0.3333, 0.0705], ["N", 0.3333, 0.6667, 0.0705], ["N", 0.3333, 0.1667, 0.0705], ["N", 0.5, 0.5, 0.0705], ["N", 0.6667, 0.8333, 0.0705], ["N", 0.5, 0.0, 0.0705], ["N", 0.6667, 0.3333, 0.0705], ["N", 0.8333, 0.6667, 0.0705], ["N", 0.8333, 0.1667, 0.0705], ["Ga", 0.0, 0.5, 0.113], ["Ga", 0.1667, 0.8333, 0.113], ["Ga", 0.0, 0.0, 0.113], ["Ga", 0.1667, 0.3333, 0.113], ["Ga", 0.3333, 0.6667, 0.113], ["Ga", 0.3333, 0.1667, 0.113], ["Ga", 0.5, 0.5, 0.113], ["Ga", 0.6667, 0.8333, 0.113], ["Ga", 0.5, 0.0, 0.113], ["Ga", 0.6667, 0.3333, 0.113], ["Ga", 0.8333, 0.6667, 0.113], ["Ga", 0.8333, 0.1667, 0.113], ["N", 0.1667, 0.6667, 0.127], ["N", 0.3333, 1.0, 0.127], ["N", 0.1667, 0.1667, 0.127], ["N", 0.3333, 0.5, 0.127], ["N", 0.5, 0.8333, 0.127], ["N", 0.5, 0.3333, 0.127], ["N", 0.6667, 0.6667, 0.127], ["N", 0.8333, 1.0, 0.127], ["N", 0.6667, 0.1667, 0.127], ["N", 0.8333, 0.5, 0.127], ["N", 0.0, 0.8333, 0.127], ["N", 1.0, 0.3333, 0.127], ["Ga", 0.1667, 0.6667, 0.1696], ["Ga", 0.3333, 1.0, 0.1696], ["Ga", 0.1667, 0.1667, 0.1696], ["Ga", 0.3333, 0.5, 0.1696], ["Ga", 0.5, 0.8333, 0.1696], ["Ga", 0.5, 0.3333, 0.1696], ["Ga", 0.6667, 0.6667, 0.1696], ["Ga", 0.8333, 1.0, 0.1696], ["Ga", 0.6667, 0.1667, 0.1696], ["Ga", 0.8333, 0.5, 0.1696], ["Ga", 0.0, 0.8333, 0.1696], ["Ga", 1.0, 0.3333, 0.1696], ["N", 0.0, 0.5, 0.1835], ["N", 0.1667, 0.8333, 0.1835], ["N", 0.0, 0.0, 0.1835], ["N", 0.1667, 0.3333, 0.1835], ["N", 0.3333, 0.6667, 0.1835], ["N", 0.3333, 0.1667, 0.1835], ["N", 0.5, 0.5, 0.1835], ["N", 0.6667, 0.8333, 0.1835], ["N", 0.5, 0.0, 0.1835], ["N", 0.6667, 0.3333, 0.1835], ["N", 0.8333, 0.6667, 0.1835], ["N", 0.8333, 0.1667, 0.1835], ["Ga", 0.0, 0.5, 0.2261], ["Ga", 0.1667, 0.8333, 0.2261], ["Ga", 0.0, 0.0, 0.2261], ["Ga", 0.1667, 0.3333, 0.2261], ["Ga", 0.3333, 0.6667, 0.2261], ["Ga", 0.3333, 0.1667, 0.2261], ["Ga", 0.5, 0.5, 0.2261], ["Ga", 0.6667, 0.8333, 0.2261], ["Ga", 0.5, 0.0, 0.2261], ["Ga", 0.6667, 0.3333, 0.2261], ["Ga", 0.8333, 0.6667, 0.2261], ["Ga", 0.8333, 0.1667, 0.2261], ["N", 0.1667, 0.6667, 0.24], ["N", 0.3333, 1.0, 0.24], ["N", 0.1667, 0.1667, 0.24], ["N", 0.3333, 0.5, 0.24], ["N", 0.5, 0.8333, 0.24], ["N", 0.5, 0.3333, 0.24], ["N", 0.6667, 0.6667, 0.24], ["N", 0.8333, 1.0, 0.24], ["N", 0.6667, 0.1667, 0.24], ["N", 0.8333, 0.5, 0.24], ["N", 0.0, 0.8333, 0.24], ["N", 1.0, 0.3333, 0.24], ["H", 0.3333, 1.0, 0.2622], ["H", 0.1667, 0.1667, 0.2622], ["H", 0.3333, 0.5, 0.2622], ["H", 0.5, 0.8333, 0.2622], ["H", 0.6667, 0.6667, 0.2622], ["H", 0.6667, 0.1667, 0.2622], ["H", 0.8333, 0.5, 0.2622], ["H", 0.0, 0.8333, 0.2622], ["H", 1.0, 0.3333, 0.2622], ["O", 0.2887, 0.0889, 0.8276], ["Ti", 0.141, 0.1741, 0.6705], ["Ti", 0.6632, 0.6603, 0.6764], ["O", 0.2656, 0.7309, 0.7581], ["Ti", 0.5397, 0.8536, 0.675], ["Ti", 0.1245, 0.3569, 0.815], ["O", 0.3461, 0.7106, 0.6519], ["N", 0.3107, 0.2273, 0.7469], ["O", 0.7558, 0.2701, 0.7756], ["Al", 0.3428, 0.3238, 0.9439], ["Ti", 0.4593, 0.5387, 0.8184], ["O", 0.4122, 0.5246, 0.7378], ["O", 0.1811, 0.3025, 0.9588], ["O", 0.5358, 0.0181, 0.6499], ["O", 0.8284, 0.8678, 0.9009], ["O", 0.4171, 0.9045, 0.8011], ["O", 0.4788, 0.5811, 0.8575], ["O", 0.3338, 0.1653, 0.6518], ["O", 0.7176, 0.3701, 0.8292], ["Ti", 0.9962, 0.8398, 0.937], ["Ti", 0.634, 0.6513, 0.9471], ["O", 0.0065, 0.9956, 0.8516], ["Ti", 0.952, 0.3478, 0.7515], ["Ti", 0.6841, 0.1802, 0.6704], ["O", 0.0541, 0.532, 0.9603], ["O", 0.1035, 0.9623, 0.9101], ["N", 0.0166, 0.5172, 0.6536], ["O", 0.4969, 0.2542, 0.7866], ["Ti", 0.0811, 0.9393, 0.8193], ["O", 0.6185, 0.5526, 0.8058], ["Ti", 0.5476, 0.6958, 0.7475], ["O", 0.1083, 0.3661, 0.7335], ["O", 0.8287, 0.1427, 0.7411], ["N", 0.5503, 0.8476, 0.8894], ["Ti", 0.155, 0.6044, 0.8535], ["N", 0.7025, 0.5451, 0.6995], ["Ti", 0.8627, 0.0315, 0.7111], ["O", 0.9916, 0.9992, 0.959], ["O", 0.9939, 0.7726, 0.7481], ["O", 0.7423, 0.0213, 0.7971], ["Ti", 0.1083, 0.6905, 0.7328], ["O", 0.9637, 0.6799, 0.6994], ["O", 0.0199, 0.1754, 0.8137], ["Ti", 0.8156, 0.5948, 0.7363], ["Al", 0.0101, 0.1631, 0.9442], ["O", 0.5881, 0.6179, 0.9102], ["O", 0.4696, 0.1933, 0.6993], ["Ti", 0.5155, 0.4513, 0.8815], ["O", 0.672, 0.1308, 0.9097], ["O", 0.8376, 0.8513, 0.6917], ["N", 0.1518, 0.0319, 0.7821], ["O", 0.0995, 0.4025, 0.8552], ["O", 0.609, 0.7838, 0.9623], ["O", 0.4731, 0.3426, 0.8497], ["O", 0.88, 0.1834, 0.9604], ["Ti", 0.8212, 0.5058, 0.6733], ["Ti", 0.6646, 0.7694, 0.8792], ["O", 0.4455, 0.9803, 0.9623], ["Ti", 0.1066, 0.9739, 0.7452], ["O", 0.7061, 0.8468, 0.8428], ["O", 0.314, 0.3206, 0.6905], ["O", 0.3081, 0.7921, 0.8565], ["O", 0.3798, 0.3485, 0.9073], ["Al", 0.5831, 0.2697, 0.8546], ["Ti", 0.3144, 0.9889, 0.9413], ["O", 0.4148, 0.9064, 0.6971], ["N", 0.1794, 0.8483, 0.6569], ["O", 0.8273, 0.5705, 0.7806], ["Al", 0.1815, 0.6795, 0.6661], ["Ti", 0.962, 0.2698, 0.8823], ["N", 0.0244, 0.1765, 0.9047], ["O", 0.4836, 0.4783, 0.962], ["O", 0.2406, 0.9135, 0.7271], ["Ti", 0.3108, 0.2055, 0.7947], ["O", 0.4713, 0.6745, 0.7875], ["Ti", 0.4881, 0.241, 0.7414], ["N", 0.6616, 0.3781, 0.8903], ["Al", 0.3403, 0.7251, 0.7927], ["Al", 0.3671, 0.7992, 0.8927], ["O", 0.6874, 0.3365, 0.9574], ["Ti", 0.6373, 0.0332, 0.8753], ["Ti", 0.9787, 0.3316, 0.6696], ["O", 0.5582, 0.7281, 0.7012], ["O", 0.7398, 0.6269, 0.8671], ["Ti", 0.9753, 0.8309, 0.6732], ["N", 0.521, 0.0821, 0.8537], ["O", 0.9445, 0.6592, 0.9124], ["O", 0.5209, 0.4962, 0.6535], ["O", 0.3438, 0.9301, 0.9082], ["N", 0.9209, 0.3995, 0.9058], ["O", 0.1452, 0.0173, 0.6954], ["N", 0.826, 0.1227, 0.859], ["Ti", 0.685, 0.0779, 0.7679], ["O", 0.9612, 0.0023, 0.7388], ["O", 0.1458, 0.8253, 0.8237], ["Ti", 0.3536, 0.9544, 0.8326], ["O", 0.9483, 0.5139, 0.7399], ["O", 0.3396, 0.1706, 0.9582], ["O", 0.135, 0.3154, 0.6476], ["O", 0.6348, 0.8025, 0.6486], ["O", 0.0251, 0.0012, 0.6481], ["O", 0.5586, 0.8761, 0.7479], ["Ti", 0.8514, 0.0134, 0.8297], ["Ti", 0.8352, 0.5505, 0.8788], ["N", 0.6547, 0.3377, 0.6546], ["N", 0.8318, 0.2086, 0.6473], ["Ti", 0.2707, 0.3537, 0.7279], ["O", 0.2077, 0.6312, 0.8985], ["N", 0.2998, 0.3698, 0.8056], ["O", 0.9869, 0.5841, 0.8543], ["N", 0.0044, 0.1796, 0.6921], ["O", 0.7124, 0.6982, 0.7539], ["O", 0.8141, 0.6947, 0.9599], ["O", 0.6483, 0.4067, 0.7447], ["O", 0.2337, 0.5923, 0.8176], ["O", 0.5133, 0.0814, 0.7491], ["Al", 0.4755, 0.321, 0.6714], ["O", 0.8346, 0.3326, 0.6937], ["Ti", 0.2969, 0.9983, 0.6835], ["Ti", 0.6938, 0.3872, 0.7917], ["Ti", 0.0481, 0.5689, 0.9228], ["O", 0.8927, 0.8518, 0.8055], ["O", 0.0301, 0.3938, 0.7856], ["Ti", 0.73, 0.3048, 0.921], ["Ti", 0.4058, 0.902, 0.7368], ["Al", 0.7753, 0.6925, 0.7912], ["O", 0.1862, 0.6518, 0.7035], ["Al", 0.9944, 0.0087, 0.8894], ["N", 0.141, 0.8413, 0.958], ["N", 0.8334, 0.6734, 0.6511], ["O", 0.6909, 0.0146, 0.6914]]}, "structure_after_r2scan": {"lattice_angstrom": [[9.567, 5.524, 0.0], [-9.567, 5.524, 0.0], [0.0, 0.0, 45.947]], "sites_fractional": [["Ga", 0.0024, 0.5019, 0.6113], ["Ga", 0.1713, 0.8385, 0.6133], ["Ga", 0.0029, 0.0006, 0.6085], ["Ga", 0.1668, 0.3354, 0.6084], ["Ga", 0.3387, 0.6736, 0.612], ["Ga", 0.3345, 0.1661, 0.6105], ["Ga", 0.5041, 0.5013, 0.6129], ["Ga", 0.6662, 0.8318, 0.6095], ["Ga", 0.5053, 0.003, 0.6103], ["Ga", 0.6667, 0.3343, 0.6127], ["Ga", 0.8347, 0.667, 0.6097], ["Ga", 0.835, 0.1702, 0.6078], ["N", 0.1702, 0.6713, 0.5976], ["N", 0.3363, 0.0011, 0.5974], ["N", 0.1701, 0.169, 0.5959], ["N", 0.3383, 0.5047, 0.5985], ["N", 0.5025, 0.8361, 0.5961], ["N", 0.5005, 0.3347, 0.5975], ["N", 0.6668, 0.6655, 0.5964], ["N", 0.834, 0.9999, 0.5968], ["N", 0.6669, 0.1704, 0.5957], ["N", 0.8337, 0.4988, 0.597], ["N", 0.0041, 0.8333, 0.5964], ["N", 0.0027, 0.3376, 0.595], ["Ga", 0.1671, 0.6676, 0.555], ["Ga", 0.3333, 0.9995, 0.5546], ["Ga", 0.1677, 0.1671, 0.5537], ["Ga", 0.3351, 0.5016, 0.555], ["Ga", 0.4998, 0.8337, 0.5541], ["Ga", 0.5006, 0.3339, 0.5548], ["Ga", 0.6663, 0.6658, 0.5542], ["Ga", 0.8331, 0.9997, 0.5539], ["Ga", 0.6659, 0.1676, 0.5539], ["Ga", 0.8332, 0.499, 0.5546], ["Ga", 0.0011, 0.8326, 0.5542], ["Ga", 0.0005, 0.3347, 0.5534], ["N", 0.0, 0.5, 0.5402], ["N", 0.1667, 0.8333, 0.5402], ["N", 0.0, 0.0, 0.5402], ["N", 0.1667, 0.3333, 0.5402], ["N", 0.3333, 0.6667, 0.5402], ["N", 0.3333, 0.1667, 0.5402], ["N", 0.5, 0.5, 0.5402], ["N", 0.6667, 0.8333, 0.5402], ["N", 0.5, 0.0, 0.5402], ["N", 0.6667, 0.3333, 0.5402], ["N", 0.8333, 0.6667, 0.5402], ["N", 0.8333, 0.1667, 0.5402], ["Ga", 0.0, 0.5, 0.4976], ["Ga", 0.1667, 0.8333, 0.4976], ["Ga", 0.0, 0.0, 0.4976], ["Ga", 0.1667, 0.3333, 0.4976], ["Ga", 0.3333, 0.6667, 0.4976], ["Ga", 0.3333, 0.1667, 0.4976], ["Ga", 0.5, 0.5, 0.4976], ["Ga", 0.6667, 0.8333, 0.4976], ["Ga", 0.5, 0.0, 0.4976], ["Ga", 0.6667, 0.3333, 0.4976], ["Ga", 0.8333, 0.6667, 0.4976], ["Ga", 0.8333, 0.1667, 0.4976], ["N", 0.1667, 0.6667, 0.4837], ["N", 0.3333, 1.0, 0.4837], ["N", 0.1667, 0.1667, 0.4837], ["N", 0.3333, 0.5, 0.4837], ["N", 0.5, 0.8333, 0.4837], ["N", 0.5, 0.3333, 0.4837], ["N", 0.6667, 0.6667, 0.4837], ["N", 0.8333, 1.0, 0.4837], ["N", 0.6667, 0.1667, 0.4837], ["N", 0.8333, 0.5, 0.4837], ["N", 0.0, 0.8333, 0.4837], ["N", 1.0, 0.3333, 0.4837], ["Ga", 0.1667, 0.6667, 0.4411], ["Ga", 0.3333, 1.0, 0.4411], ["Ga", 0.1667, 0.1667, 0.4411], ["Ga", 0.3333, 0.5, 0.4411], ["Ga", 0.5, 0.8333, 0.4411], ["Ga", 0.5, 0.3333, 0.4411], ["Ga", 0.6667, 0.6667, 0.4411], ["Ga", 0.8333, 1.0, 0.4411], ["Ga", 0.6667, 0.1667, 0.4411], ["Ga", 0.8333, 0.5, 0.4411], ["Ga", 0.0, 0.8333, 0.4411], ["Ga", 1.0, 0.3333, 0.4411], ["N", 0.0, 0.5, 0.4271], ["N", 0.1667, 0.8333, 0.4271], ["N", 0.0, 0.0, 0.4271], ["N", 0.1667, 0.3333, 0.4271], ["N", 0.3333, 0.6667, 0.4271], ["N", 0.3333, 0.1667, 0.4271], ["N", 0.5, 0.5, 0.4271], ["N", 0.6667, 0.8333, 0.4271], ["N", 0.5, 0.0, 0.4271], ["N", 0.6667, 0.3333, 0.4271], ["N", 0.8333, 0.6667, 0.4271], ["N", 0.8333, 0.1667, 0.4271], ["Ga", 0.0, 0.5, 0.3845], ["Ga", 0.1667, 0.8333, 0.3845], ["Ga", 0.0, 0.0, 0.3845], ["Ga", 0.1667, 0.3333, 0.3845], ["Ga", 0.3333, 0.6667, 0.3845], ["Ga", 0.3333, 0.1667, 0.3845], ["Ga", 0.5, 0.5, 0.3845], ["Ga", 0.6667, 0.8333, 0.3845], ["Ga", 0.5, 0.0, 0.3845], ["Ga", 0.6667, 0.3333, 0.3845], ["Ga", 0.8333, 0.6667, 0.3845], ["Ga", 0.8333, 0.1667, 0.3845], ["N", 0.1667, 0.6667, 0.3706], ["N", 0.3333, 1.0, 0.3706], ["N", 0.1667, 0.1667, 0.3706], ["N", 0.3333, 0.5, 0.3706], ["N", 0.5, 0.8333, 0.3706], ["N", 0.5, 0.3333, 0.3706], ["N", 0.6667, 0.6667, 0.3706], ["N", 0.8333, 1.0, 0.3706], ["N", 0.6667, 0.1667, 0.3706], ["N", 0.8333, 0.5, 0.3706], ["N", 0.0, 0.8333, 0.3706], ["N", 1.0, 0.3333, 0.3706], ["H", 0.3333, 1.0, 0.3484], ["H", 0.1667, 0.1667, 0.3484], ["H", 0.3333, 0.5, 0.3484], ["H", 0.5, 0.8333, 0.3484], ["H", 0.6667, 0.6667, 0.3484], ["H", 0.6667, 0.1667, 0.3484], ["H", 0.8333, 0.5, 0.3484], ["H", 0.0, 0.8333, 0.3484], ["H", 1.0, 0.3333, 0.3484], ["Ga", 0.0017, 0.499, 0.9997], ["Ga", 0.1625, 0.8324, 0.9998], ["Ga", 0.996, 0.9966, 0.0002], ["Ga", 0.1632, 0.3289, 0.9985], ["Ga", 0.3318, 0.6662, 0.0066], ["Ga", 0.3324, 0.1651, 0.0006], ["Ga", 0.5001, 0.4974, 0.0001], ["Ga", 0.6626, 0.8307, 0.0005], ["Ga", 0.4969, 0.9999, 0.0004], ["Ga", 0.667, 0.3293, 0.9969], ["Ga", 0.8277, 0.6661, 0.0001], ["Ga", 0.8345, 0.1658, 0.9984], ["N", 0.1661, 0.6686, 0.0147], ["N", 0.3293, 0.9985, 0.0147], ["N", 0.1647, 0.1646, 0.014], ["N", 0.3299, 0.4968, 0.0134], ["N", 0.4979, 0.8339, 0.0147], ["N", 0.5022, 0.3307, 0.0136], ["N", 0.6623, 0.6639, 0.0147], ["N", 0.8293, 0.9963, 0.0139], ["N", 0.6671, 0.1646, 0.013], ["N", 0.8328, 0.4995, 0.0121], ["N", 0.9955, 0.8303, 0.0143], ["N", 0.0019, 0.3339, 0.0139], ["Ga", 0.1651, 0.6672, 0.0572], ["Ga", 0.3326, 0.0, 0.0566], ["Ga", 0.1664, 0.1662, 0.0563], ["Ga", 0.3325, 0.4975, 0.0568], ["Ga", 0.5014, 0.8352, 0.0573], ["Ga", 0.5011, 0.3325, 0.056], ["Ga", 0.6665, 0.6664, 0.0567], ["Ga", 0.8331, 0.0001, 0.0561], ["Ga", 0.6675, 0.1671, 0.0556], ["Ga", 0.8326, 0.4996, 0.0555], ["Ga", 0.9992, 0.8332, 0.0564], ["Ga", 0.0004, 0.3331, 0.056], ["N", 0.0, 0.5, 0.0705], ["N", 0.1667, 0.8333, 0.0705], ["N", 0.0, 0.0, 0.0705], ["N", 0.1667, 0.3333, 0.0705], ["N", 0.3333, 0.6667, 0.0705], ["N", 0.3333, 0.1667, 0.0705], ["N", 0.5, 0.5, 0.0705], ["N", 0.6667, 0.8333, 0.0705], ["N", 0.5, 0.0, 0.0705], ["N", 0.6667, 0.3333, 0.0705], ["N", 0.8333, 0.6667, 0.0705], ["N", 0.8333, 0.1667, 0.0705], ["Ga", 0.0, 0.5, 0.113], ["Ga", 0.1667, 0.8333, 0.113], ["Ga", 0.0, 0.0, 0.113], ["Ga", 0.1667, 0.3333, 0.113], ["Ga", 0.3333, 0.6667, 0.113], ["Ga", 0.3333, 0.1667, 0.113], ["Ga", 0.5, 0.5, 0.113], ["Ga", 0.6667, 0.8333, 0.113], ["Ga", 0.5, 0.0, 0.113], ["Ga", 0.6667, 0.3333, 0.113], ["Ga", 0.8333, 0.6667, 0.113], ["Ga", 0.8333, 0.1667, 0.113], ["N", 0.1667, 0.6667, 0.127], ["N", 0.3333, 1.0, 0.127], ["N", 0.1667, 0.1667, 0.127], ["N", 0.3333, 0.5, 0.127], ["N", 0.5, 0.8333, 0.127], ["N", 0.5, 0.3333, 0.127], ["N", 0.6667, 0.6667, 0.127], ["N", 0.8333, 1.0, 0.127], ["N", 0.6667, 0.1667, 0.127], ["N", 0.8333, 0.5, 0.127], ["N", 0.0, 0.8333, 0.127], ["N", 1.0, 0.3333, 0.127], ["Ga", 0.1667, 0.6667, 0.1696], ["Ga", 0.3333, 1.0, 0.1696], ["Ga", 0.1667, 0.1667, 0.1696], ["Ga", 0.3333, 0.5, 0.1696], ["Ga", 0.5, 0.8333, 0.1696], ["Ga", 0.5, 0.3333, 0.1696], ["Ga", 0.6667, 0.6667, 0.1696], ["Ga", 0.8333, 1.0, 0.1696], ["Ga", 0.6667, 0.1667, 0.1696], ["Ga", 0.8333, 0.5, 0.1696], ["Ga", 0.0, 0.8333, 0.1696], ["Ga", 1.0, 0.3333, 0.1696], ["N", 0.0, 0.5, 0.1835], ["N", 0.1667, 0.8333, 0.1835], ["N", 0.0, 0.0, 0.1835], ["N", 0.1667, 0.3333, 0.1835], ["N", 0.3333, 0.6667, 0.1835], ["N", 0.3333, 0.1667, 0.1835], ["N", 0.5, 0.5, 0.1835], ["N", 0.6667, 0.8333, 0.1835], ["N", 0.5, 0.0, 0.1835], ["N", 0.6667, 0.3333, 0.1835], ["N", 0.8333, 0.6667, 0.1835], ["N", 0.8333, 0.1667, 0.1835], ["Ga", 0.0, 0.5, 0.2261], ["Ga", 0.1667, 0.8333, 0.2261], ["Ga", 0.0, 0.0, 0.2261], ["Ga", 0.1667, 0.3333, 0.2261], ["Ga", 0.3333, 0.6667, 0.2261], ["Ga", 0.3333, 0.1667, 0.2261], ["Ga", 0.5, 0.5, 0.2261], ["Ga", 0.6667, 0.8333, 0.2261], ["Ga", 0.5, 0.0, 0.2261], ["Ga", 0.6667, 0.3333, 0.2261], ["Ga", 0.8333, 0.6667, 0.2261], ["Ga", 0.8333, 0.1667, 0.2261], ["N", 0.1667, 0.6667, 0.24], ["N", 0.3333, 1.0, 0.24], ["N", 0.1667, 0.1667, 0.24], ["N", 0.3333, 0.5, 0.24], ["N", 0.5, 0.8333, 0.24], ["N", 0.5, 0.3333, 0.24], ["N", 0.6667, 0.6667, 0.24], ["N", 0.8333, 1.0, 0.24], ["N", 0.6667, 0.1667, 0.24], ["N", 0.8333, 0.5, 0.24], ["N", 0.0, 0.8333, 0.24], ["N", 1.0, 0.3333, 0.24], ["H", 0.3333, 1.0, 0.2622], ["H", 0.1667, 0.1667, 0.2622], ["H", 0.3333, 0.5, 0.2622], ["H", 0.5, 0.8333, 0.2622], ["H", 0.6667, 0.6667, 0.2622], ["H", 0.6667, 0.1667, 0.2622], ["H", 0.8333, 0.5, 0.2622], ["H", 0.0, 0.8333, 0.2622], ["H", 1.0, 0.3333, 0.2622], ["O", 0.2622, 0.0738, 0.8286], ["Ti", 0.1443, 0.1696, 0.6709], ["Ti", 0.6661, 0.6555, 0.6773], ["O", 0.2467, 0.711, 0.758], ["Ti", 0.5357, 0.8468, 0.6755], ["Ti", 0.1008, 0.3244, 0.8185], ["O", 0.3443, 0.7071, 0.6521], ["N", 0.2898, 0.2116, 0.7475], ["O", 0.7358, 0.2578, 0.7748], ["Al", 0.3485, 0.3288, 0.9451], ["Ti", 0.4365, 0.5262, 0.8172], ["O", 0.3997, 0.5089, 0.7376], ["O", 0.1776, 0.2974, 0.9581], ["O", 0.5363, 0.0143, 0.6504], ["O", 0.7806, 0.8301, 0.9083], ["O", 0.3789, 0.8785, 0.8017], ["O", 0.4602, 0.5719, 0.8566], ["O", 0.3335, 0.1658, 0.6515], ["O", 0.696, 0.3449, 0.8294], ["Ti", 0.9961, 0.8315, 0.9396], ["Ti", 0.6671, 0.7023, 0.9384], ["O", 0.9584, 0.9574, 0.8544], ["Ti", 0.9388, 0.3341, 0.7537], ["Ti", 0.687, 0.1762, 0.6709], ["O", 0.0537, 0.5272, 0.9617], ["O", 0.067, 0.935, 0.9088], ["N", 0.0149, 0.5109, 0.6531], ["O", 0.4714, 0.2341, 0.7875], ["Ti", 0.0537, 0.9289, 0.8211], ["O", 0.596, 0.5343, 0.8065], ["Ti", 0.5328, 0.6821, 0.7466], ["O", 0.0975, 0.3608, 0.7365], ["O", 0.8209, 0.1379, 0.7407], ["N", 0.5173, 0.8319, 0.8912], ["Ti", 0.1358, 0.5778, 0.8558], ["N", 0.7067, 0.5402, 0.7001], ["Ti", 0.8608, 0.0255, 0.7113], ["O", 0.992, 0.9957, 0.9597], ["O", 0.9715, 0.7517, 0.7461], ["O", 0.7267, 0.0075, 0.7953], ["Ti", 0.0949, 0.6736, 0.7305], ["O", 0.98, 0.6796, 0.6953], ["O", 0.0263, 0.1392, 0.8144], ["Ti", 0.7998, 0.5765, 0.7392], ["Al", 0.0051, 0.156, 0.9444], ["O", 0.5458, 0.5974, 0.9098], ["O", 0.4597, 0.1831, 0.7], ["Ti", 0.5085, 0.4304, 0.8837], ["O", 0.7095, 0.1309, 0.9011], ["O", 0.8387, 0.8461, 0.691], ["N", 0.1355, 0.0036, 0.7816], ["O", 0.0794, 0.3802, 0.8577], ["O", 0.6161, 0.7943, 0.9618], ["O", 0.4591, 0.3243, 0.8518], ["O", 0.8766, 0.1789, 0.9606], ["Ti", 0.8262, 0.5043, 0.673], ["Ti", 0.5976, 0.7338, 0.8783], ["O", 0.4596, 0.9856, 0.9616], ["Ti", 0.0904, 0.9552, 0.7448], ["O", 0.6767, 0.864, 0.8482], ["O", 0.3135, 0.3152, 0.6912], ["O", 0.28, 0.7773, 0.8569], ["O", 0.3702, 0.3238, 0.9082], ["Al", 0.5657, 0.2475, 0.8558], ["Ti", 0.3232, 0.9956, 0.9434], ["O", 0.4081, 0.8967, 0.698], ["N", 0.1824, 0.8467, 0.6564], ["O", 0.8079, 0.5545, 0.7824], ["Al", 0.1782, 0.674, 0.6666], ["Ti", 0.9196, 0.2396, 0.8841], ["N", 0.984, 0.1438, 0.9048], ["O", 0.4879, 0.4822, 0.9609], ["O", 0.2237, 0.8925, 0.7263], ["Ti", 0.284, 0.1857, 0.7951], ["O", 0.4499, 0.6593, 0.787], ["Ti", 0.468, 0.2259, 0.7428], ["N", 0.6467, 0.3541, 0.8918], ["Al", 0.3132, 0.7013, 0.7931], ["Al", 0.3401, 0.8006, 0.8931], ["O", 0.6848, 0.3191, 0.9575], ["Ti", 0.6281, 0.0074, 0.8687], ["Ti", 0.9806, 0.3271, 0.6701], ["O", 0.5569, 0.721, 0.7018], ["O", 0.719, 0.6015, 0.8707], ["Ti", 0.9781, 0.8266, 0.6727], ["N", 0.5025, 0.0581, 0.853], ["O", 0.9346, 0.6475, 0.9145], ["O", 0.5234, 0.4917, 0.654], ["O", 0.3314, 0.9402, 0.9081], ["N", 0.9078, 0.3932, 0.9074], ["O", 0.1425, 0.0104, 0.6958], ["N", 0.8196, 0.1298, 0.8517], ["Ti", 0.6716, 0.0679, 0.7664], ["O", 0.9439, 0.9871, 0.7399], ["O", 0.1122, 0.8126, 0.8262], ["Ti", 0.3226, 0.9346, 0.8329], ["O", 0.9329, 0.501, 0.7404], ["O", 0.3402, 0.1706, 0.9595], ["O", 0.1337, 0.3098, 0.648], ["O", 0.6325, 0.7978, 0.6491], ["O", 0.0278, 0.9988, 0.648], ["O", 0.5444, 0.8642, 0.7479], ["Ti", 0.8358, 0.0032, 0.8279], ["Ti", 0.8226, 0.5322, 0.8816], ["N", 0.6565, 0.3333, 0.6551], ["N", 0.8342, 0.2007, 0.6479], ["Ti", 0.2535, 0.3393, 0.7278], ["O", 0.1948, 0.626, 0.9001], ["N", 0.2804, 0.3554, 0.8064], ["O", 0.97, 0.5629, 0.8559], ["N", 0.0117, 0.1771, 0.6939], ["O", 0.6938, 0.6815, 0.755], ["O", 0.8141, 0.6973, 0.9601], ["O", 0.6242, 0.3939, 0.7461], ["O", 0.2149, 0.5721, 0.8193], ["O", 0.4942, 0.0654, 0.7503], ["Al", 0.4746, 0.3155, 0.6719], ["O", 0.8365, 0.3254, 0.6936], ["Ti", 0.2955, 0.9891, 0.6847], ["Ti", 0.6688, 0.3686, 0.793], ["Ti", 0.0377, 0.5601, 0.9246], ["O", 0.8625, 0.8366, 0.8062], ["O", 0.0031, 0.3559, 0.7895], ["Ti", 0.7219, 0.2821, 0.9211], ["Ti", 0.3891, 0.8853, 0.7382], ["Al", 0.7523, 0.6749, 0.7923], ["O", 0.1808, 0.6314, 0.7033], ["Al", 0.9446, 0.9702, 0.8917], ["N", 0.1511, 0.8443, 0.9588], ["N", 0.8316, 0.6661, 0.6511], ["O", 0.6867, 0.0071, 0.6921]]}, "definitions": "The barrier for holes is the channel's valence edge less the insulator's, and that for electrons is the insulator's conduction edge less the channel's. By our own rule, the glass's valence edge passes over one filled level for every 20 anions, which in oxides usually puts it 0.2 to 0.7 eV under the highest, and with nitrogen can put it further. Its conduction edge passes over up to as many empty levels that are spread over fewer than ten atoms.", "run_times": ["r²SCAN and HSE06 on the channel's crystal (4 atoms): 11 s on 16 vCPUs (Intel Xeon).", "melt, quench and vibrations of the glass with PET-MAD, 6 runs (109 atoms): 1,982 to 2,164 s each on 4 vCPUs (AMD EPYC).", "r²SCAN relaxation of the glass in the DFT code, 6 runs (109 atoms): 242 to 637 s each on 16 vCPUs (AMD EPYC).", "levels of the glass in the DFT code, once with HSE06 and twice with dielectric-dependent PBE0, 6 runs (109 atoms): 271 to 1,607 s each on 16 vCPUs (AMD EPYC, Intel Xeon).", "melt and quench of the insulator on the channel with PET-MAD, 10 runs (299 atoms): 1,176 to 2,366 s each on 16 vCPUs (AMD EPYC).", "r²SCAN relaxation of the stack in the DFT code, 10 runs (389 atoms): 447 to 1,039 s each on 16 vCPUs (AMD EPYC, Intel Xeon)."]}